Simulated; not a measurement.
{"material": "amorphous SiO₂/largely crystalline HfO₂ with an oxide layer of 75% Ge and 25% Th", "family": "dipole layers between amorphous silica and largely crystalline hafnia", "design": {"dopant": "Ge", "codopant": "Th", "share": 25}, "added_cations_1e14_per_cm2": {"Ge": 5.44, "Th": 1.81}, "method": "Learned potentials made this structure. NEP89 quenched the two films, and PET-MAD relaxed them, and then, with every mass set to 25 u, melted the middle of the stack at 5000 K, held it at 3200 K for 4.5 ps, cooled it to 1400 K in 9 ps and then to 100 K, and relaxed it. r²SCAN at 500 eV (PAW, Γ point, dipole correction) then relaxed it for up to 12 steps, towards 0.12 eV/Å. Atoms tagged 0 stayed where the potentials put them, and those tagged 2 moved as one body. The undoped stacks' and crystalline oxides' values were calculated beforehand in the DFT code, with the same PAW files. A threshold shift is the vacuum step of a blank, which is the same stack with a layer of HfO₂, less this stack's.", "check_against_measurements": "This method missed its check: for six elements, differences between mean shifts were 0.32 V off, where 0.25 was allowed and predicting no change gives 0.44. That supports a large change's direction, and not its size. The other quantities are unchecked. No measured shift was compared for Ge. No measured shift was compared for Th.", "limits": "There is no silicon channel, gate metal or fixed charge, and the layer was put at the interface by hand. The potentials have no explicit long-range electrostatics. PET-MAD's energies favour large dipoles more than r²SCAN's do, so it probably exaggerates differences between layers. The slab's free faces can set its gap. The melt's height is fixed by an assumed volume for each oxide, which the added thickness mostly repeats.", "note": "This is one small glass. Its step scatters from glass to glass by 0.6 to 1.2 V, depending on the layer, so only the mean of many is a prediction. A state's shares are as the DFT code divides it among the atoms, and another division would give other shares.", "zero_of_the_shifts": "The blank only adds HfO₂ to HfO₂, which should shift nothing, yet its vacuum step lies 0.26 ± 0.05 V from that of the stack with no layer, for an unknown cause. So the zero of these shifts is unsure by about that much, and those from the blank were mostly more negative than the measured ones. This layer's mean shift is negative from the blank and positive from the stack with no layer, so the calculation doesn't show which way it moves a threshold.", "threshold_shift_of_all_cells_V": {"mean": -0.106, "standard_error": 0.07, "cells": 124, "mean_from_the_stack_with_no_layer": 0.166}, "r2SCAN": {"vacuum_step_hafnia_less_silica_eV": -1.458, "slab_gap_eV": 4.229, "highest_filled_state_shares": {"O": 0.96, "Si": 0.0, "Hf": 0.01, "Ge": 0.02, "Th": 0.01}, "lowest_empty_state_shares": {"O": 0.44, "Si": 0.01, "Hf": 0.49, "Ge": 0.05, "Th": 0.01}, "threshold_shift_V": -0.438, "largest_force_left_eV_per_angstrom": 0.107, "dopants": {"Ge": {"effective_coordination_number": 3.95, "oxygen_bond_angstrom": 1.757, "share_of_its_oxygens_on_Si": 0.35, "share_of_its_oxygens_on_Hf": 0.35}, "Th": {"effective_coordination_number": 5.47, "oxygen_bond_angstrom": 2.31, "share_of_its_oxygens_on_Si": 0.42, "share_of_its_oxygens_on_Hf": 0.42}}, "Si_O_Si_bridges": 42, "oxygens_on_one_Si": 12, "O_O_bonds": 0}, "structure_from_the_learned_potentials": {"cell_angstrom": [10.5, 10.5, 29.0], "elements": "O O O O Si Si O Si Si Si Si O O Si O O O O Si O O O Si O O O Si Si O Si Si Si Si O O O O Si O O O Si O Si O O O O Si O O O O O O Si Si O Si O O O O O Si O O O O Si O O Hf O O O O O O O O O O O O O O Hf O Hf O Hf O O Hf O O O O O Hf Hf O Hf O O O O O Hf O Hf Hf Hf O Hf O Hf O Hf O O O O O O Hf Hf Hf O Hf O O O Hf Hf Hf O O O O Hf Hf O O O Ge Ge O O Ge Ge Ge O O Th O O Th O O Ge O O O O O O", "tags": "111001101011111101001001001001000101011101111011100000110100111010100101112111121122211222112212121121212222222112221212121211122212112121121112111111111111111111111111", "positions_angstrom": [[0.992, 2.812, 9.904], [6.139, 7.41, 18.479], [10.336, 3.274, 12.259], [1.158, 9.436, 7.198], [10.282, 9.322, 8.004], [7.077, 4.501, 11.337], [4.18, 1.674, 12.86], [3.871, 9.848, 6.512], [0.422, 2.105, 11.276], [7.702, 5.45, 6.464], [4.308, 0.062, 9.336], [4.237, 6.505, 10.769], [1.332, 5.09, 11.212], [1.653, 8.773, 12.944], [4.912, 6.568, 13.503], [8.488, 10.356, 13.784], [6.388, 6.367, 6.264], [9.85, 0.906, 11.092], [8.786, 3.986, 8.857], [4.925, 8.612, 6.342], [10.192, 4.778, 9.066], [4.45, 1.598, 8.834], [5.206, 7.167, 7.025], [8.17, 9.287, 10.958], [5.641, 7.363, 8.59], [8.546, 9.056, 5.424], [4.414, 7.346, 12.132], [4.771, 2.083, 7.32], [7.656, 3.997, 5.729], [1.136, 4.442, 9.693], [1.164, 9.407, 5.586], [3.706, 4.853, 7.92], [9.131, 0.048, 5.827], [4.931, 4.847, 8.973], [3.899, 6.18, 6.985], [8.133, 3.715, 10.336], [9.299, 10.493, 7.457], [7.104, 0.612, 13.637], [5.579, 8.403, 11.744], [2.065, 3.863, 13.552], [9.624, 7.906, 7.544], [9.744, 9.778, 10.98], [2.85, 7.695, 12.523], [6.54, 9.566, 11.12], [5.808, 9.997, 9.714], [0.422, 7.996, 5.178], [3.478, 0.054, 10.725], [6.762, 5.897, 10.561], [5.43, 6.196, 9.712], [3.931, 3.467, 7.088], [6.352, 2.299, 7.188], [4.395, 0.877, 6.277], [0.125, 0.099, 5.12], [2.744, 9.601, 5.327], [0.158, 5.602, 13.702], [3.092, 0.74, 12.149], [9.46, 7.758, 5.908], [0.255, 9.061, 12.095], [7.792, 2.586, 6.534], [8.871, 6.288, 5.688], [7.065, 2.234, 13.532], [6.411, 0.24, 12.202], [1.118, 8.215, 14.352], [8.246, 1.367, 5.545], [5.855, 9.829, 16.107], [8.867, 2.793, 7.746], [1.748, 1.572, 11.968], [2.251, 5.004, 8.619], [7.91, 5.144, 8.069], [0.825, 4.519, 12.674], [3.472, 9.816, 8.1], [10.451, 9.364, 9.588], [1.95, 2.512, 18.643], [2.023, 9.574, 16.527], [1.558, 9.452, 23.877], [0.843, 7.636, 18.359], [4.692, 8.828, 15.652], [5.724, 2.278, 19.628], [6.211, 4.755, 18.819], [6.8, 5.954, 23.879], [3.281, 9.343, 20.18], [1.496, 6.0, 16.355], [1.872, 7.702, 22.06], [9.615, 9.457, 23.827], [9.612, 5.961, 23.834], [8.116, 0.821, 18.342], [0.457, 9.672, 19.761], [5.653, 0.704, 23.448], [4.402, 4.212, 21.867], [8.244, 5.958, 22.358], [8.599, 7.694, 18.204], [4.622, 7.757, 19.71], [4.402, 0.704, 21.862], [7.128, 4.206, 22.064], [7.481, 6.012, 17.612], [7.127, 0.706, 22.063], [3.542, 5.975, 20.14], [4.358, 5.964, 23.825], [8.594, 5.954, 20.19], [8.548, 4.229, 18.02], [5.656, 4.206, 23.451], [4.577, 0.614, 19.691], [7.126, 7.706, 22.066], [4.627, 4.094, 19.79], [1.876, 0.704, 22.06], [9.655, 0.706, 21.873], [9.614, 2.456, 23.828], [6.801, 9.456, 23.88], [1.873, 4.208, 22.054], [2.99, 9.454, 22.344], [4.359, 9.457, 23.817], [9.707, 0.797, 19.687], [2.01, 9.329, 18.529], [0.41, 0.704, 23.454], [9.654, 4.208, 21.874], [5.652, 7.705, 23.452], [0.636, 5.909, 20.092], [0.41, 4.205, 23.455], [5.018, 3.962, 14.258], [0.408, 7.703, 23.458], [0.762, 4.198, 18.275], [1.557, 5.951, 23.878], [8.516, 9.439, 20.189], [1.557, 2.458, 23.871], [7.246, 9.008, 16.38], [3.274, 2.436, 20.267], [7.191, 2.726, 18.311], [2.993, 5.956, 22.346], [8.242, 9.456, 22.356], [4.36, 2.457, 23.816], [9.807, 4.268, 19.752], [6.801, 2.456, 23.875], [7.414, 4.928, 12.884], [3.035, 0.72, 18.437], [8.245, 2.456, 22.354], [9.878, 7.657, 19.77], [2.992, 2.457, 22.342], [5.608, 10.435, 17.624], [8.453, 2.601, 20.163], [9.655, 7.703, 21.874], [9.226, 6.274, 16.054], [1.925, 5.868, 18.521], [7.269, 9.303, 18.498], [4.402, 7.704, 21.864], [0.565, 1.156, 17.799], [5.739, 3.571, 11.48], [0.759, 0.278, 16.249], [0.073, 5.356, 15.516], [6.087, 0.355, 14.891], [1.167, 1.251, 14.858], [5.487, 2.818, 13.036], [1.685, 2.912, 14.982], [6.609, 6.056, 14.034], [3.258, 4.14, 18.38], [3.317, 7.675, 18.111], [3.165, 7.386, 15.526], [6.683, 5.742, 15.767], [9.798, 9.91, 16.26], [9.126, 8.454, 14.809], [5.839, 2.988, 16.824], [5.799, 9.49, 19.968], [4.589, 3.873, 15.98], [2.629, 10.051, 13.139], [0.498, 2.391, 20.031], [0.206, 3.618, 15.642], [7.511, 7.499, 13.75], [3.058, 2.868, 16.077], [4.102, 5.522, 16.234]]}, "structure_after_r2SCAN": {"cell_angstrom": [10.5, 10.5, 29.0], "elements": "O O O O Si Si O Si Si Si Si O O Si O O O O Si O O O Si O O O Si Si O Si Si Si Si O O O O Si O O O Si O Si O O O O Si O O O O O O Si Si O Si O O O O O Si O O O O Si O O Hf O O O O O O O O O O O O O O Hf O Hf O Hf O O Hf O O O O O Hf Hf O Hf O O O O O Hf O Hf Hf Hf O Hf O Hf O Hf O O O O O O Hf Hf Hf O Hf O O O Hf Hf Hf O O O O Hf Hf O O O Ge Ge O O Ge Ge Ge O O Th O O Th O O Ge O O O O O O", "tags": "111001101011111101001001001001000101011101111011100000110100111010100101112111121122211222112212121121212222222112221212121211122212112121121112111111111111111111111111", "positions_angstrom": [[0.978, 2.809, 9.817], [6.52, 7.463, 18.268], [10.429, 3.261, 12.211], [1.158, 9.436, 7.198], [10.282, 9.322, 8.004], [7.117, 4.516, 11.316], [4.261, 1.652, 12.816], [3.871, 9.848, 6.512], [0.485, 2.098, 11.208], [7.702, 5.45, 6.464], [4.357, 0.05, 9.304], [4.281, 6.469, 10.746], [1.38, 5.099, 11.123], [1.732, 8.769, 12.864], [5.056, 6.599, 13.429], [8.691, 10.473, 13.578], [6.388, 6.367, 6.264], [9.907, 0.907, 11.041], [8.786, 3.986, 8.857], [4.925, 8.612, 6.342], [10.179, 4.796, 9.047], [4.45, 1.598, 8.834], [5.206, 7.167, 7.025], [8.233, 9.278, 10.873], [5.641, 7.363, 8.59], [8.546, 9.056, 5.424], [4.518, 7.348, 12.063], [4.771, 2.083, 7.32], [7.656, 3.997, 5.729], [1.126, 4.436, 9.64], [1.164, 9.407, 5.586], [3.706, 4.853, 7.92], [9.131, 0.048, 5.827], [4.956, 4.835, 8.943], [3.899, 6.18, 6.985], [8.146, 3.691, 10.328], [9.299, 10.493, 7.457], [7.288, 0.708, 13.475], [5.647, 8.413, 11.633], [2.188, 3.906, 13.43], [9.624, 7.906, 7.544], [9.792, 9.786, 10.949], [2.969, 7.716, 12.493], [6.611, 9.58, 11.029], [5.881, 10.018, 9.624], [0.422, 7.996, 5.178], [3.574, -0.014, 10.713], [6.815, 5.903, 10.516], [5.471, 6.172, 9.685], [3.931, 3.467, 7.088], [6.352, 2.299, 7.188], [4.395, 0.877, 6.277], [0.125, 0.099, 5.12], [2.744, 9.601, 5.327], [0.262, 5.655, 13.539], [3.169, 0.736, 12.094], [9.46, 7.758, 5.908], [0.305, 9.048, 12.062], [7.792, 2.586, 6.534], [8.871, 6.288, 5.688], [7.179, 2.32, 13.322], [6.504, 0.244, 12.118], [1.231, 8.202, 14.273], [8.246, 1.367, 5.545], [6.121, 9.895, 15.94], [8.867, 2.793, 7.746], [1.851, 1.578, 11.827], [2.251, 5.004, 8.619], [7.91, 5.144, 8.069], [0.914, 4.521, 12.573], [3.472, 9.816, 8.1], [10.517, 9.359, 9.575], [2.361, 2.546, 18.357], [2.336, 9.64, 16.272], [2.002, 9.501, 23.613], [1.246, 7.686, 18.099], [4.981, 8.899, 15.441], [6.152, 2.316, 19.436], [6.64, 4.802, 18.642], [7.245, 6.003, 23.616], [3.682, 9.41, 19.929], [1.727, 6.03, 16.102], [2.317, 7.751, 21.796], [10.06, 9.506, 23.564], [10.057, 6.01, 23.571], [8.471, 0.876, 18.098], [0.856, 9.723, 19.515], [6.098, 0.753, 23.185], [4.847, 4.26, 21.603], [8.689, 6.006, 22.094], [8.974, 7.772, 17.982], [4.998, 7.814, 19.46], [4.847, 0.753, 21.598], [7.573, 4.255, 21.8], [7.842, 6.074, 17.414], [7.572, 0.754, 21.8], [3.949, 6.014, 19.871], [4.803, 6.013, 23.561], [9.008, 6.002, 19.927], [8.93, 4.271, 17.763], [6.101, 4.255, 23.188], [4.988, 0.657, 19.416], [7.571, 7.755, 21.803], [5.048, 4.12, 19.553], [2.32, 0.753, 21.796], [10.099, 0.755, 21.61], [10.059, 2.504, 23.565], [7.246, 9.505, 23.616], [2.318, 4.257, 21.79], [3.435, 9.502, 22.08], [4.804, 9.506, 23.553], [10.105, 0.861, 19.416], [2.396, 9.399, 18.287], [0.855, 0.753, 23.191], [10.098, 4.257, 21.611], [6.097, 7.754, 23.189], [1.051, 5.956, 19.813], [0.855, 4.254, 23.192], [5.05, 3.935, 14.241], [0.852, 7.752, 23.194], [1.182, 4.244, 18.019], [2.001, 6.0, 23.614], [8.931, 9.503, 19.937], [2.002, 2.507, 23.607], [7.52, 9.072, 16.176], [3.687, 2.477, 19.996], [7.56, 2.78, 18.069], [3.438, 6.004, 22.083], [8.687, 9.505, 22.092], [4.804, 2.505, 23.552], [10.217, 4.31, 19.478], [7.246, 2.504, 23.612], [7.528, 4.965, 12.828], [3.416, 0.759, 18.177], [8.689, 2.504, 22.091], [10.288, 7.715, 19.502], [3.436, 2.506, 22.078], [5.913, 10.482, 17.466], [8.862, 2.654, 19.897], [10.1, 7.752, 21.61], [9.429, 6.372, 15.861], [2.331, 5.908, 18.246], [7.65, 9.362, 18.291], [4.847, 7.753, 21.6], [0.909, 1.189, 17.57], [5.729, 3.669, 11.47], [1.022, 0.288, 16.032], [0.263, 5.43, 15.337], [6.355, 0.493, 14.796], [1.314, 1.316, 14.657], [5.53, 2.841, 12.998], [1.802, 2.973, 14.867], [6.784, 6.15, 13.933], [3.704, 4.157, 18.119], [3.699, 7.774, 17.864], [3.398, 7.484, 15.329], [6.892, 5.794, 15.641], [10.064, 9.929, 16.093], [9.297, 8.538, 14.605], [6.019, 3.045, 16.734], [6.205, 9.534, 19.766], [4.704, 3.935, 15.983], [2.667, 10.065, 13.086], [0.9, 2.441, 19.761], [0.305, 3.684, 15.466], [7.643, 7.593, 13.57], [3.121, 2.921, 16.039], [4.281, 5.62, 16.137]]}, "run_times": ["melt and quench of 2 cells with the learned potential PET-MAD, 64 runs (168 atoms): 2,076 to 5,942 s each on 4 vCPUs (AMD EPYC, Intel Xeon).", "r²SCAN relaxation, 127 runs (168 atoms): 163 to 1,431 s each on 16 vCPUs (AMD EPYC, Intel Xeon).", "HSE06 single point, 4 runs (168 atoms): 518 to 877 s each on 16 vCPUs (AMD EPYC, Intel Xeon)."]}